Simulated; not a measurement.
{"formula": "LiTiS2", "space_group": "P-3m1", "property": "Bader charges", "method": {"name": "r²SCAN, with Bader's analysis of the density", "program": "our DFT code", "known_error": "In our tests on over 100 crystals, our DFT code's and VASP's mean charges of an element differed by 0.01 e in the median, and by about 0.3 e at most, in perchlorates, where our DFT code's match a calculation with all the electrons."}, "notes": ["A Bader charge is not an oxidation state: in a salt it's usually smaller, and in an alloy it also counts how the atoms share the space.", "Our own script averages the atoms' charges, and gives any maximum of the density on a bond between two like atoms of a non-metal or metalloid to those atoms.", "Electrons between the atoms, as in an electride, count as an atom's unless the density has a maximum there.", "The remaining notes are on the crystal's structure and ground state.", "Without a U, r²SCAN can turn an insulating sulfide or selenide with moments into a metal, as r²SCAN did GaV₄S₈ in our tests, though most such metals had no gap in HSE06 either.", "r²SCAN can give a metal moments that are too large, or that the real one lacks, and can choose the wrong order."], "caution": "The crystal's structure or ground state is in some doubt; see the notes after the results.", "structure": {"cell": {"a": 3.479, "c": 6.158}, "sites": [["Li", "1a", 0, 0, 0], ["Ti", "1b", 0, 0, 0.5], ["S", "2d", "1/3", "2/3", 0.2647]], "relaxed_in": "r²SCAN", "starting_structure": "a measured one from the Crystallography Open Database"}, "values": {"mean_charges_e": {"Li": 0.9, "Ti": 1.71, "S": -1.3}, "mean_basin_volumes_Å3": {"Li": 3.5, "Ti": 9.4, "S": 25.8}}, "ground_state": {"method": "r²SCAN", "program": "our DFT code", "energy_above_hull_meV_per_atom": 0, "magnetic_order": "ferromagnetic", "kind_of_order_is_decided_in_this_method": false}, "notes_on_the_results": {"notes": ["The remaining notes are on the crystal's structure and ground state.", "The magnetic order is undecided, since the lowest states are too close to rank with confidence."]}, "run_times": {"this_property": ["Our DFT code, r²SCAN single point with Bader charges (4 atoms, 4,608 k-points, spin-polarised): 21 s on 16 vCPUs (AMD EPYC)."]}}